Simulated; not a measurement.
{"formula": "MnNbS4", "space_group": "C2/m", "property": "magnetic moments under pressure", "method": {"name": "r²SCAN+rVV10, from cells of slightly less and more volume with the shape and atoms relaxed, at 0 K", "program": "dft", "known_error": "In our tests of r²SCAN on three strongly magnetic metals, the net moment's fall with pressure was within 12% of the measured one in two of them, but three times too small in YFe₂, and in 29 crystals whose d ln m/d ln V was 1 or more, another meta-GGA found no magnetic order in half, and typically differed by a factor of two in the rest."}, "notes": ["Its molecules, chains or layers are only weakly bound to one another, so the modulus, and any slope per GPa, is rough.", "The remaining notes are on the crystal's structure and ground state.", "Without a U, r²SCAN+rVV10 can turn an insulating sulfide or selenide with moments into a metal, as r²SCAN did GaV₄S₈ in our tests, though most such metals had no gap in HSE06 either.", "r²SCAN+rVV10 can give a metal moments that are too large, or that the real one lacks, and can choose the wrong order."], "structure": {"cell": {"a": 12.9, "b": 3.441, "c": 5.93, "beta": 117.79}, "sites": [["Mn", "2a", 0, 0, 0], ["Nb", "2d", 0, 0.5, 0.5], ["S", "4i", 0.1246, 0, 0.4469], ["S", "4i", 0.3782, 0, 0.041]], "relaxed_in": "r²SCAN+rVV10", "starting_structure": "a calculated one from the Alexandria database"}, "values": {"log_moment_slope_with_log_volume": 0.55, "hydrostatic_bulk_modulus_GPa": 32.6}, "ground_state": {"method": "r²SCAN+rVV10", "program": "dft", "energy_above_hull_meV_per_atom": 74, "magnetic_order": "ferromagnetic"}, "notes_on_the_results": {"notes": ["With 2% less and more volume (steps of 0.02 in ln V), and the shape and atoms relaxed, in the same magnetic order, the pressure changes by +0.71 and −0.59 GPa, which is a bulk modulus of 32.6 GPa. Each 1% of volume changes a by 0.55%, b by 0.17% and c by 0.16%, and the angles too.", "The integral of the spin density's size, which is 0.75 μB per atom, changes by −1.06% when squeezed and by +1.13% when stretched, so d ln m/d ln V is 0.55. The net moment changes by −0.033 and +0.036 μB per formula unit."]}, "run_times": {"this_property": ["r²SCAN+rVV10 relaxation in a fixed cell, 9 runs (6 atoms, 972 k-points, spin-polarised): from 17 s (3 steps) to 62 s (4 steps) on 16 vCPUs, summing to 5.8 min."]}}